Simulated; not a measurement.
{"formula": "CaWO4", "space_group": "I4_1/a", "property": "relaxed structure and ground state", "method": {"name": "SCAN", "program": "VASP 6.6.1", "in_general": "The crystal is relaxed with density functional theory in VASP, a plane-wave PAW code, using SCAN, a meta-GGA functional, with spin. DFT starts from a learned potential's guess (PET-MAD or PET-OMat) where that lies near the starting structure, and from the starting structure too where the guess goes far. A few collinear magnetic orders are tried wherever a moment survives, and the relaxation keeps the starting symmetry unless such an order lowers it. All this is at 0 K, for perfectly ordered crystals, without zero-point energy, spin–orbit coupling, a Hubbard U or long-range dispersion forces. VASP gives the energies, forces and stresses, and our own optimiser moves the atoms and the cell, with the stress corrected for the finite cutoff."}, "structure": {"origin_choice": 2, "cell": {"a": 5.229, "c": 11.301}, "sites": [["Ca", "4a", 0, 0.25, 0.125], ["W", "4b", 0, 0.25, 0.625], ["O", "16f", 0.1528, 0.009, 0.7115]], "relaxed_in": "SCAN", "starting_structure": "a measured one from the Crystallography Open Database", "before_relaxation": {"space_group": "I4_1/a", "origin_choice": 2, "cell": {"a": 5.243, "c": 11.374}, "sites": [["Ca", "4a", 0, 0.25, 0.125], ["W", "4b", 0, 0.25, 0.625], ["O", "16f", 0.1488, 0.0038, 0.7159]]}}, "values": {"volume_Å3_per_atom": 12.87, "density_g_per_cm3": 6.19, "formation_energy_eV_per_atom": -2.879, "band_gap_eV": 4.66, "least_direct_gap_eV": 4.66, "magnetic_order": "none"}, "measured": ["Measured at an unlisted temperature: a = 5.243 Å and c = 11.374 Å (Hazen et al., Journal of Physics and Chemistry of Solids, 1985; COD 9009627). The relaxed volume is 1.2% smaller. In the measured cell, the relaxed fractional coordinates put every atom within 0.07 Å of its measured place."], "notes_on_the_results": {"notes": ["Relaxed CaWO₄: space group I4_1/a, 12 atoms in the primitive cell, 12.87 Å³ per atom, 6.19 g/cm³", "Neighbours: Ca has 8 O (4 at 2.43 and 4 at 2.47 Å) [CaO₈ triangular dodecahedron]. W has 4 O at 1.78 Å [WO₄ tetrahedron, angles 107 to 114°]. O has 1 W at 1.78 Å and 2 Ca at 2.43 and 2.47 Å. The shortest Ca–W distance is 3.70 Å, Ca–Ca 3.85 Å and W–W 3.85 Å.", "Formation energy: −2.879 eV per atom, from fcc Ca (space group Fm-3m), bcc W (space group Im-3m) and O₂ molecules.", "Magnetism: no moments survive from a start with parallel spins.", "Band gap (SCAN): 4.66 eV, direct, at Γ."]}, "run_times": {"this_calculation": ["VASP, SCAN single point, 2 runs (12 atoms): 1.9 min (128 k-points) and 2.0 min (32 k-points, spin-polarised, light settings) on 4 vCPUs (AMD EPYC).", "The learned potential PET-OMat, finite-difference Hessian to precondition DFT's relaxation (12 atoms): 9 s on 4 vCPUs (AMD EPYC).", "VASP, SCAN relaxation (12 atoms, 32 k-points, 4 steps): 3.9 min on 4 vCPUs (AMD EPYC).", "VASP, SCAN single point with band energies (12 atoms, 75 k-points, bands at 83 k-points): 17 min on 4 vCPUs (AMD EPYC).", "Together these used 1.7 vCPU-hours."]}}